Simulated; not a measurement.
{"formula": "In2Ga3", "space_group": "R-3m", "property": "Bader charges", "method": {"name": "r²SCAN, with Bader's analysis of the density", "program": "our DFT code", "known_error": "In our tests on over 100 crystals, our DFT code's and VASP's mean charges of an element differed by 0.01 e in the median, and by about 0.3 e at most, in perchlorates, where our DFT code's match a calculation with all the electrons."}, "notes": ["A Bader charge is not an oxidation state: in a salt it's usually smaller, and in an alloy it also counts how the atoms share the space.", "Our own script averages the atoms' charges, and gives any maximum of the density on a bond between two like atoms of a non-metal or metalloid to those atoms.", "Electrons between the atoms, as in an electride, count as an atom's unless the density has a maximum there."], "values": {"mean_charges_e": {"In": 0.06, "Ga": -0.04}, "mean_basin_volumes_Å3": {"In": 24.7, "Ga": 19.8}}, "structure": {"cell": {"a": 3.536, "c": 30.176}, "sites": [["In", "6c", 0, 0, 0.2059], ["Ga", "3a", 0, 0, 0], ["Ga", "6c", 0, 0, 0.3915]], "relaxed_in": "r²SCAN", "starting_structure": "a calculated one from the Alexandria database"}, "ground_state": {"method": "r²SCAN", "program": "our DFT code", "energy_above_hull_meV_per_atom": 77, "magnetic_order": "none"}, "run_times": {"this_property": ["Our DFT code, r²SCAN single point with Bader charges (5 atoms, 784 k-points): 12 s on 4 vCPUs (Intel Xeon)."]}}